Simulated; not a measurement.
{"formula": "EuTe", "space_group": "Fm-3m", "property": "the elastic constants, and the bulk, shear and Young's moduli", "method": {"name": "small strains, starting from the crystal as relaxed in revPBE+D3", "program": "our DFT code", "run_in": "revPBE+D3", "as_run": ["Our DFT code strained the relaxed crystal, in revPBE+D3."], "in_general": "The cell is strained slightly along each independent direction, its atoms are relaxed, and the elastic constants are read from the stresses, in the ground state's own method and magnetic order. The moduli are Hill's means for a dense polycrystal at 0 K. They say how a perfect crystal gives at first, and nothing of when it yields or breaks. Our DFT code, VASP or ABINIT gives the forces and stresses, and our own scripts fit the constants to them. Outside our DFT code they also relax the atoms, and they correct VASP's stress for its cutoff.", "caveats": ["The ground state's runs didn't search the filling of the open d or f shell, so a state of lower energy, perhaps with a gap, may have been missed."]}, "notes": ["Our DFT code strained the relaxed crystal, in revPBE+D3."], "caution": "Some of these results are doubtful; see the notes after them.", "structure": {"cell": {"a": 6.401}, "sites": [["Eu", "4a", 0, 0, 0], ["Te", "4b", 0.5, 0.5, 0.5]], "relaxed_in": "revPBE+D3", "starting_structure": "a measured one from the Crystallography Open Database"}, "values": {"bulk_modulus_in_GPa": 38, "shear_modulus_in_GPa": 26, "Young's_modulus_in_GPa": 64}, "notes_on_the_results": {"notes": ["Elastic constants in GPa (atoms relaxed under strains of about 2%): C₁₁ = 113, C₁₂ = −0.2, C₄₄ = 14.9.", "A polycrystal, by Hill's mean: bulk modulus 37.7 GPa, shear modulus 26.4 GPa, Young's modulus 64.2 GPa, Poisson's ratio 0.22. The crystal is so anisotropic that the mean is only a rough guide, since Reuss's and Voigt's bounds put the shear modulus between 21.1 and 31.7 GPa."]}, "run_times": {"this_calculation": ["Our DFT code, revPBE+D3 relaxation in a fixed cell for the elastic constants, 2 runs (2 atoms, 18×18×18 k-mesh, spin-polarised, 1 step): 32 to 58 s each on 16 vCPUs (Intel Xeon).", "Our DFT code, revPBE+D3 relaxation in a fixed cell for the elastic constants (2 atoms, 18×18×18 k-mesh, spin-polarised, 1 step): 18 s on 4 vCPUs (Intel Xeon).", "Together these used 25 vCPU-minutes."]}}